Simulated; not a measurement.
{"formula": "TiFe4Sn", "space_group": "F-43m", "property": "surface energy and work function", "of": {"face": "(1 1 1)", "terminations": ["Sn, with Fe at 0.50 Å beneath it as cut", "3 Fe, with Ti at 1.50 Å beneath it as cut"]}, "method": {"name": "r²SCAN on a slab", "program": "dft", "known_error": "In our r²SCAN tests on four faces of Fe and Ni, work functions were 0.25 to 1.0 eV too low, and Fe's mean surface energy matched measurement; other magnets' are untested."}, "notes": ["The slab was started in the crystal's magnetic order, and no other was tried at the face.", "The surface stress is rough: in our test on one face of a metal, it went from 0.8 to 1.9 N/m with the mesh and the thickness.", "The moments are sizes, for each element's outermost atoms, however deep those lie. Each is within a sphere whose radius is about 0.4 of its atom's shortest bond, so a change in that bond at the face changes the value by that alone.", "The cut breaks 28.9 Fe–Sn (2.87 Å), 14.5 Fe–Fe (2.45 Å), 14.5 Ti–Fe (2.87 Å) and 4.8 Ti–Sn (3.00 Å) bonds per nm², for the two new faces together.", "The slab's two sides differ, so its energy and stress are their means, and any pair of numbers is in the order of the terminations.", "The slab is bare and stoichiometric. A learned potential (PET-OMat) chose its cut and starting positions, from which r²SCAN relaxed it, with its middle held. A reconstruction may have been missed, and no other thickness was tried.", "The values leave out spin–orbit coupling.", "The remaining notes are on the crystal's structure and ground state.", "r²SCAN puts the magnetic metals Cr, Fe and Co too low in energy beside many of their compounds, so one that has been made can seem unstable, most of all where that element is among its competing phases.", "r²SCAN can give a metal moments that are too large, or that the real one lacks, and can choose the wrong order."], "values": {"mean_surface_energy_J_per_m2": 1.8, "work_function_eV": [4.58, 4.32], "mean_tensile_surface_stress_averaged_over_directions_N_per_m": 1.2, "outer_atoms_move_out_from_slab_middle_A": [{"Sn": -0.08}, {"Fe": -0.02}], "moment_within_spheres_of_topmost_atoms_μB": [{"Fe": 2.99, "Ti": 1.13}, {"Fe": 2.89, "Ti": 1.28}], "their_moment_within_spheres_in_the_crystal_μB": [{"Fe": 2.55, "Ti": 1.26}, {"Fe": 2.55, "Ti": 1.26}]}, "structure": {"cell": {"a": 6.923}, "sites": [["Ti", "4a", 0, 0, 0], ["Fe", "16e", 0.6251, 0.6251, 0.6251], ["Sn", "4c", 0.25, 0.25, 0.25]], "relaxed_in": "r²SCAN", "starting_structure": "a calculated one from the Alexandria database", "slab": {"atoms": 18, "thickness_A": 12.0, "surface_cell": {"a": 4.89, "b": 4.9, "gamma": 120.0}}}, "ground_state": {"method": "r²SCAN", "program": "dft", "energy_above_hull_meV_per_atom": 6, "magnetic_order": "ferrimagnetic"}, "notes_on_the_results": {"notes": ["Another cut of this face gives 1.99 J/m², as the mean of its two sides."]}, "run_times": {"this_property": ["The learned potential PET-OMat, first guess at the structure, which DFT may not use (6 atoms): 12 s on 4 vCPUs (AMD EPYC).", "The learned potential PET-OMat, screening and relaxations of candidate slabs, 3 runs (at most 96 atoms): from 31 s (1 face) to 2.4 min (7 faces) on 16 vCPUs, summing to 3.5 min.", "r²SCAN relaxation in a fixed cell, 6 runs (spin-polarised, cell with vacuum): from 56 s (18 atoms, 64 k-points, 4 steps) to 4.8 min (36 atoms, 36 k-points, 5 steps) on 16 vCPUs (Intel Xeon), summing to 16 min.", "r²SCAN single point, 8 runs (spin-polarised): from 35 s (18 atoms, 144 k-points, cell with vacuum) to 5.0 min (36 atoms, 84 k-points, cell with vacuum) on 16 vCPUs (Intel Xeon), summing to 24 min.", "r²SCAN single point, 3 runs (6 atoms, spin-polarised): from 3.4 min (2,736 k-points) to 5.8 min (2,592 k-points) on 4 vCPUs (Intel Xeon), summing to 13 min.", "Together these used 12 vCPU-hours.", "These runs were for 6 cuts of its faces together."]}}